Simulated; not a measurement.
{"material": "C49-TiSi₂ on O-terminated diamond(001)", "family": "contacts to diamond", "design": {"semiconductor": "diamond", "face": "(001)", "contact": "C49-TiSi2", "termination": "O"}, "name": "C49-TiSi₂ on O-terminated diamond(001)", "semiconductor": "diamond", "semiconductor_face": "(001)", "contact": "C49-TiSi2", "contact_structure": "C49", "contact_space_group": "Cmcm", "spin": "none, so any magnetic order is left out", "terminating_element": "O", "segregated_element": null, "method": "Periodic cells of alternating semiconductor and contact, each with two interfaces and its own orientation of the contact, which takes the strain. The learned potential PET-MAD chose each cell's endings and arrangement. Our DFT code then relaxed all but the semiconductor's middle in r²SCAN (PAW, 480 eV). A barrier joins r²SCAN's Fermi level to the bulk's HSE06 band edges through the electrostatic potential in that middle, with spin–orbit coupling in the valence edge. It and the interface energy are means of the cell's two interfaces. The interface energy is against the bulk semiconductor and the strained contact, whose strain energy is the learned potential's, at the chemical potentials given, which are in the middle of any range that is left free, and against the pure element for any added atoms. That with no reservoir has each cell at the potentials that favour it least, of those that the two crystals allow. A relaxation has settled once its forces are under 0.12 eV/Å and the next step promises under 0.03 eV, or once they are under 0.35 eV/Å and two steps have gained under 0.03 eV.", "check_against_measurements": {"summary": "This method failed its comparison with measurements on such contacts. Against published hole barriers of 38 contacts on bare or terminated diamond, it was 0.62 eV off (root mean square), and 0.31 eV too high on average. The difference between two contacts or terminations was 0.66 eV off, which ties with the 0.67 eV of predicting none. Compounds and interface energies are unchecked. That comparison came before terminated faces were made to keep their order, and a rerun of most of those cases was no better. The calculated gap is 5.30 eV, against a measured 5.47 (as quoted by Baumann and Nemanich, Journal of Applied Physics 83, 2072, 1998). So these values are this method's, and aren't known to be a real contact's.", "properties": {}}, "notes": ["with one cell, the barrier is that of the arrangement found, and another search could give a different one", "the interface energy includes the added atoms' binding, against their own gas or crystal, so it can be negative", "every interface is clean and at 0 K; the search lets the outer 3 to 4 Å of each crystal mix, which for a reactive metal can take up most or all of the contact, as that may be only 11 Å thick", "the search is short and can miss the lowest arrangement, and the barriers have no image lowering or band bending", "the k-mesh is shifted to leave out the zone's centre, so states at a band's very edge aren't sampled; a negative barrier means that the Fermi level lies in the band, and its size is rough", "VASP supplied the band edges' small steps from the k-mesh to the true extrema, and the spin–orbit shift", "each face has one terminating atom for each of its outer atoms, and the search favoured arrangements that keep that layer on it under the contact"], "electron_barrier_eV": 3.09, "hole_barrier_eV": 2.21, "hse06_band_gap_eV": 5.3, "interface_energy_J_per_m2": -5.12, "interface_energy_with_no_reservoir_J_per_m2": -4.6, "values_are": "means over the cells", "cells_without_a_result": 0, "barrier_standard_error_eV": 0.52, "barrier_standard_error_is": "from the 0.52 eV by which such a contact's cells usually scatter", "chemical_potentials_against_the_elements_eV": {"C": 0.0, "Ti": -0.83, "Si": -0.41}, "cells": [{"contact_face": "(010)", "contact_strains_percent": [1.0, -0.1], "area_angstrom2": 25.4, "formula": "C88O8Si20Ti12", "electron_barrier_eV": 3.09, "hole_barrier_eV": 2.21, "interface_energy_J_per_m2": -5.12, "k_mesh": [6, 6, 1], "largest_force_eV_per_angstrom": 0.234, "relaxation_settled": true, "thickest_mixed_layer_angstrom": 0.0, "contact_atoms": 32, "contact_atoms_over_3.6_angstrom_from_the_semiconductors": 28, "structure_from_the_learned_potential": {"lattice_angstrom": [[5.035, 0.0, 0.0], [0.0, 5.035, 0.0], [0.006, 1.257, 40.861]], "species": ["Si", "Si", "Si", "Si", "Ti", "Ti", "O", "O", "O", "O", "C", "C", "C", "C", "C", "C", "C", "C", "C", "C", "C", "C", "C", "C", "C", "C", "C", "C", "C", "C", "C", "C", "C", "C", "C", "C", "C", "C", "C", "C", "C", "C", "C", "C", "C", "C", "C", "C", "C", "C", "C", "C", "C", "C", "C", "C", "C", "C", "C", "C", "C", "C", "C", "C", "C", "C", "C", "C", "C", "C", "C", "C", "C", "C", "C", "C", "C", "C", "C", "C", "C", "C", "C", "C", "C", "C", "C", "C", "C", "C", "C", "C", "C", "C", "C", "C", "C", "C", "O", "O", "O", "O", "Ti", "Ti", "Si", "Si", "Si", "Si", "Ti", "Ti", "Si", "Si", "Si", "Si", "Ti", "Ti", "Si", "Si", "Si", "Si", "Ti", "Ti", "Si", "Si", "Si", "Si", "Ti", "Ti"], "cartesian_positions_angstrom": [[1.251, 1.259, -13.217], [3.782, 3.769, -13.218], [1.253, 3.772, -13.213], [3.782, 1.26, -13.212], [2.519, 5.033, -11.18], [-0.0, 2.517, -11.079], [3.744, 3.778, -10.154], [1.288, 1.254, -10.159], [3.752, 1.25, -10.154], [1.284, 3.78, -10.154], [3.344, 3.771, -8.82], [3.344, 1.259, -8.823], [1.693, 1.269, -8.827], [1.691, 3.767, -8.823], [3.696, 5.035, -8.009], [1.347, 5.037, -8.018], [3.691, 2.513, -8.009], [1.34, 2.516, -8.01], [0.004, 5.027, -7.203], [0.001, 2.516, -7.2], [2.519, 5.036, -7.032], [2.516, 2.514, -7.023], [0.002, 1.256, -6.278], [-0.004, 3.772, -6.276], [2.52, 1.254, -6.169], [2.519, 3.778, -6.172], [1.24, 3.776, -5.338], [3.793, 3.782, -5.333], [3.794, 1.263, -5.334], [1.245, 1.259, -5.337], [3.79, 5.04, -4.446], [1.245, -0.001, -4.45], [3.785, 2.523, -4.445], [1.251, 2.518, -4.448], [2.518, 2.518, -3.561], [2.518, 0.0, -3.561], [0.0, 2.518, -3.561], [0.0, 0.0, -3.561], [2.518, 3.777, -2.67], [2.518, 1.259, -2.67], [0.0, 3.777, -2.67], [0.0, 1.259, -2.67], [3.777, 1.259, -1.78], [3.777, 3.777, -1.78], [1.259, 1.259, -1.78], [1.259, 3.777, -1.78], [3.777, 2.518, -0.89], [3.777, 5.036, -0.89], [1.259, 2.518, -0.89], [1.259, 5.036, -0.89], [0.0, 0.0, 0.0], [0.0, 2.518, 0.0], [2.518, 0.0, 0.0], [2.518, 2.518, 0.0], [0.0, 1.259, 0.89], [0.0, 3.777, 0.89], [2.518, 1.259, 0.89], [2.518, 3.777, 0.89], [1.259, 3.777, 1.78], [1.259, 1.259, 1.78], [3.777, 3.777, 1.78], [3.777, 1.259, 1.78], [1.259, 0.0, 2.67], [1.259, 2.518, 2.67], [3.777, 0.0, 2.67], [3.777, 2.518, 2.67], [2.518, 2.518, 3.561], [2.518, 0.0, 3.561], [5.036, 2.518, 3.561], [5.036, 0.0, 3.561], [5.04, 1.259, 4.446], [5.039, 3.777, 4.444], [2.519, 1.259, 4.455], [2.521, 3.776, 4.454], [3.792, 1.254, 5.34], [1.249, 3.775, 5.341], [3.793, 3.777, 5.34], [1.249, 1.258, 5.344], [3.794, 5.034, 6.232], [1.247, 2.517, 6.231], [1.247, -0.002, 6.229], [3.796, 2.516, 6.228], [2.522, 2.516, 7.067], [2.52, 5.033, 7.068], [5.04, 5.032, 7.171], [5.038, 2.515, 7.172], [2.522, 1.258, 7.926], [2.518, 3.775, 7.928], [5.038, 1.257, 8.093], [5.038, 3.773, 8.098], [3.697, 1.257, 8.912], [3.695, 3.776, 8.909], [1.343, 1.25, 8.912], [1.344, 3.772, 8.913], [3.348, 0.004, 9.722], [3.347, 2.511, 9.723], [1.7, 0.001, 9.726], [1.698, 2.506, 9.721], [3.753, 5.022, 11.052], [3.748, 2.517, 11.055], [1.291, 2.514, 11.052], [1.293, 5.029, 11.057], [5.039, 1.253, 11.973], [2.523, 3.771, 12.076], [1.259, 2.504, 14.112], [3.788, 5.027, 14.112], [3.79, 2.504, 14.118], [1.258, 5.029, 14.119], [5.041, 3.767, 16.084], [2.523, 1.249, 16.086], [5.04, 1.25, 16.717], [2.522, 3.768, 16.707], [3.779, 5.027, 18.297], [1.264, 2.511, 18.297], [3.78, 2.51, 18.895], [1.262, 5.027, 18.895], [2.522, 1.253, 20.869], [5.04, 3.771, 20.869], [5.041, 1.255, 20.89], [2.523, 3.772, 20.89], [3.782, 5.029, 22.862], [1.264, 2.511, 22.862], [3.779, 2.511, 23.472], [1.264, 5.03, 23.472], [2.522, 1.254, 25.062], [5.039, 3.772, 25.053], [2.521, 3.771, 25.672], [5.039, 1.254, 25.674]]}, "structure_relaxed_in_r2scan": {"lattice_angstrom": [[5.035, 0.0, 0.0], [0.0, 5.035, 0.0], [0.009, 1.246, 40.886]], "species": ["Si", "Si", "Si", "Si", "Ti", "Ti", "O", "O", "O", "O", "C", "C", "C", "C", "C", "C", "C", "C", "C", "C", "C", "C", "C", "C", "C", "C", "C", "C", "C", "C", "C", "C", "C", "C", "C", "C", "C", "C", "C", "C", "C", "C", "C", "C", "C", "C", "C", "C", "C", "C", "C", "C", "C", "C", "C", "C", "C", "C", "C", "C", "C", "C", "C", "C", "C", "C", "C", "C", "C", "C", "C", "C", "C", "C", "C", "C", "C", "C", "C", "C", "C", "C", "C", "C", "C", "C", "C", "C", "C", "C", "C", "C", "C", "C", "C", "C", "C", "C", "O", "O", "O", "O", "Ti", "Ti", "Si", "Si", "Si", "Si", "Ti", "Ti", "Si", "Si", "Si", "Si", "Ti", "Ti", "Si", "Si", "Si", "Si", "Ti", "Ti", "Si", "Si", "Si", "Si", "Ti", "Ti"], "cartesian_positions_angstrom": [[1.253, 1.26, -13.236], [3.786, 3.777, -13.236], [1.255, 3.775, -13.242], [3.784, 1.262, -13.241], [2.52, 5.035, -11.219], [0.001, 2.519, -11.087], [3.746, 3.774, -10.152], [1.29, 1.259, -10.156], [3.745, 1.261, -10.159], [1.293, 3.775, -10.157], [3.347, 3.769, -8.833], [3.348, 1.264, -8.836], [1.693, 1.267, -8.839], [1.691, 3.768, -8.834], [3.698, 5.034, -8.015], [1.337, 5.037, -8.023], [3.701, 2.515, -8.015], [1.335, 2.514, -8.014], [0.002, 5.034, -7.206], [0.0, 2.522, -7.202], [2.514, 5.032, -7.039], [2.518, 2.517, -7.032], [0.003, 1.262, -6.282], [-0.0, 3.776, -6.276], [2.52, 1.253, -6.181], [2.517, 3.777, -6.177], [1.245, 3.778, -5.339], [3.788, 3.779, -5.337], [3.792, 1.258, -5.342], [1.249, 1.26, -5.34], [3.79, 5.038, -4.447], [1.245, -0.0, -4.45], [3.786, 2.516, -4.45], [1.249, 2.52, -4.45], [2.518, 2.518, -3.561], [2.518, 0.0, -3.561], [0.0, 2.518, -3.561], [0.0, 0.0, -3.561], [2.518, 3.777, -2.67], [2.518, 1.259, -2.67], [0.0, 3.777, -2.67], [0.0, 1.259, -2.67], [3.777, 1.259, -1.78], [3.777, 3.777, -1.78], [1.259, 1.259, -1.78], [1.259, 3.777, -1.78], [3.777, 2.518, -0.89], [3.777, 5.036, -0.89], [1.259, 2.518, -0.89], [1.259, 5.036, -0.89], [0.0, 0.0, 0.0], [0.0, 2.518, 0.0], [2.518, 0.0, 0.0], [2.518, 2.518, 0.0], [0.0, 1.259, 0.89], [0.0, 3.777, 0.89], [2.518, 1.259, 0.89], [2.518, 3.777, 0.89], [1.259, 3.777, 1.78], [1.259, 1.259, 1.78], [3.777, 3.777, 1.78], [3.777, 1.259, 1.78], [1.259, 0.0, 2.67], [1.259, 2.518, 2.67], [3.777, 0.0, 2.67], [3.777, 2.518, 2.67], [2.518, 2.518, 3.561], [2.518, 0.0, 3.561], [5.036, 2.518, 3.561], [5.036, 0.0, 3.561], [5.032, 1.258, 4.446], [5.035, 3.777, 4.445], [2.519, 1.259, 4.455], [2.516, 3.776, 4.456], [3.788, 1.255, 5.342], [1.244, 3.774, 5.34], [3.79, 3.771, 5.342], [1.245, 1.258, 5.339], [3.79, 5.032, 6.232], [1.247, 2.517, 6.232], [1.248, -0.003, 6.23], [3.79, 2.512, 6.233], [2.519, 2.512, 7.076], [2.518, 5.03, 7.075], [5.038, 5.03, 7.172], [5.036, 2.514, 7.172], [2.519, 1.253, 7.93], [2.522, 3.771, 7.933], [5.038, 1.255, 8.094], [5.04, 3.771, 8.098], [3.703, 1.252, 8.91], [3.706, 3.767, 8.914], [1.338, 1.252, 8.912], [1.338, 3.769, 8.914], [3.348, -0.001, 9.731], [3.348, 2.503, 9.73], [1.692, -0.001, 9.731], [1.692, 2.504, 9.733], [3.748, 5.031, 11.053], [3.75, 2.507, 11.049], [1.295, 2.51, 11.056], [1.292, 5.026, 11.05], [5.041, 1.251, 11.983], [2.524, 3.769, 12.114], [1.262, 2.505, 14.136], [3.79, 5.027, 14.137], [3.793, 2.507, 14.131], [1.259, 5.026, 14.131], [5.044, 3.766, 16.126], [2.527, 1.248, 16.127], [5.045, 1.248, 16.726], [2.527, 3.766, 16.708], [3.784, 5.022, 18.305], [1.272, 2.508, 18.305], [3.787, 2.507, 18.907], [1.268, 5.024, 18.907], [2.528, 1.247, 20.885], [5.046, 3.765, 20.885], [5.046, 1.248, 20.895], [2.528, 3.765, 20.895], [3.788, 5.024, 22.873], [1.269, 2.506, 22.873], [3.785, 2.504, 23.476], [1.273, 5.026, 23.476], [2.529, 1.247, 25.072], [5.047, 3.765, 25.054], [2.529, 3.765, 25.654], [5.047, 1.247, 25.655]]}}], "notes_on_the_results": {"notes": ["the search could add or remove atoms at the chemical potentials given, as if from a reservoir, and the interface energy includes what that gained; had the two crystals been their only source, with pure elements left over, the same cells would give −4.60 J/m², or less if those elements reacted in turn"]}, "run_times": ["structure search with the learned potential PET-MAD (128 atoms): 820 s on 16 vCPUs (AMD EPYC).", "r²SCAN relaxation in our DFT code (128 atoms): 276 s on 16 vCPUs (Intel Xeon).", "r²SCAN single point in our DFT code (128 atoms): 463 s on 16 vCPUs (Intel Xeon)."]}